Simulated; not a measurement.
{"formula": "C4H8Cl4NOP", "space_group": "P2_1/c", "property": "Bader charges", "method": {"name": "r²SCAN+rVV10, with Bader's analysis of the density", "program": "our DFT code", "known_error": "In our tests on over 100 crystals, our DFT code's and VASP's mean charges of an element differed by 0.01 e in the median, and by about 0.3 e at most, in perchlorates, where our DFT code's match a calculation with all the electrons."}, "notes": ["Sites are numbered by element in the order of the structure's list, and are given only where an element's atoms differ by 0.05 e or more.", "A Bader charge is not an oxidation state: in a salt it's usually smaller, and in an alloy it also counts how the atoms share the space.", "Our own script averages the atoms' charges, and gives any maximum of the density on a bond between two like atoms of a non-metal or metalloid to those atoms.", "The remaining notes are on the crystal's structure and ground state.", "In a crystal of molecules, the gap in r²SCAN+rVV10 was typically 35 to 45% narrower than by G₀W₀ in our tests."], "values": {"mean_charges_e": {"C": 0.23, "H": 0.08, "P": 3.35, "O": -1.48, "N": -1.59, "Cl": -0.46}, "charges_of_unlike_sites_e": {"C1": 0.35, "C2": 0.1, "C3": 0.09, "C4": 0.36, "Cl1": -0.62, "Cl2": -0.29, "Cl3": -0.3, "Cl4": -0.61}, "mean_basin_volumes_Å3": {"C": 8.0, "H": 6.0, "P": 4.5, "O": 18.5, "N": 11.4, "Cl": 29.2}}, "structure": {"cell": {"a": 8.898, "b": 8.265, "c": 12.897, "beta": 102.71}, "sites": [["C", "4e", 0.1167, 0.1655, 0.1353], ["C", "4e", 0.2142, 0.018, 0.1728], ["C", "4e", 0.2205, 0.522, 0.2209], ["C", "4e", 0.3072, 0.1048, 0.6718], ["H", "4e", 0.0173, 0.1314, 0.0733], ["H", "4e", 0.0741, 0.2138, 0.2026], ["H", "4e", 0.1469, 0.5712, 0.7049], ["H", "4e", 0.1458, 0.0325, 0.7678], ["H", "4e", 0.1555, 0.604, 0.1616], ["H", "4e", 0.319, 0.0465, 0.2315], ["H", "4e", 0.375, 0.1823, 0.7333], ["H", "4e", 0.3887, 0.0453, 0.632], ["P", "4e", 0.1927, 0.1848, 0.4683], ["O", "4e", 0.0754, 0.2199, 0.8962], ["N", "4e", 0.2008, 0.2045, 0.5948], ["Cl", "4e", 0.1711, 0.5563, 0.94], ["Cl", "4e", 0.2745, 0.5763, 0.5636], ["Cl", "4e", 0.3582, 0.6423, 0.3116], ["Cl", "4e", 0.4078, 0.2204, 0.4438]], "relaxed_in": "r²SCAN+rVV10", "starting_structure": "a measured one from the Crystallography Open Database"}, "ground_state": {"method": "r²SCAN+rVV10", "program": "our DFT code", "energy_above_hull_meV_per_atom": 156, "magnetic_order": "none"}, "notes_on_the_results": {"notes": ["The remaining notes are on the crystal's structure and ground state.", "Its volume ends 7% smaller than in the measured structure from which it began. The calculation leaves out thermal and zero-point expansion."]}, "run_times": {"this_property": ["Our DFT code, r²SCAN+rVV10 single point with Bader charges (76 atoms, 48 k-points): 28 s on 16 vCPUs (AMD EPYC)."]}}